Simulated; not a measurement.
{"title": "SiH₃CH₃(g) → SiH₂CH₃* + H*, at the two atoms of one dimer (bare Si and bare Ge) on Si₀.₇₅Ge₀.₂₅(001)-2×1, strained to the lattice of Si (−1.0%)", "sort": "dissociative adsorption", "process": "epitaxy on Si₀.₇₅Ge₀.₂₅ from the vapour, or its doping, pretreatment or contamination", "equation": "SiH₃CH₃(g) → SiH₂CH₃* + H*", "surface": "Si₀.₇₅Ge₀.₂₅(001)-2×1, strained to the lattice of Si (−1.0%): rows of dimers, eight to a cell. It is clean. The site is the two atoms of one dimer (Si and Ge), which are bare. In the equation, * marks a group on the surface.", "molecules": ["methylsilane"], "series": [{"series": "dissociative adsorption, as the crystal changes (reaction: SiH₃CH₃(g) → SiH₂CH₃* + H*; face: (001)-2×1; cover of the other sites: none; strain: that of growth on Si; at the two atoms of one dimer (bare Si and bare Ge))", "what_changes": "the crystal", "here": "Si₀.₇₅Ge₀.₂₅"}, {"series": "dissociative adsorption, as the site's atoms change (reaction: SiH₃CH₃(g) → SiH₂CH₃* + H*; crystal: Si₀.₇₅Ge₀.₂₅; face: (001)-2×1; cover of the other sites: none; site: the two atoms of one dimer; strain: that of growth on Si)", "what_changes": "the site's atoms", "here": "at the two atoms of one dimer (bare Si and bare Ge)"}, {"series": "dissociative adsorption, as the reaction changes (crystal: Si₀.₇₅Ge₀.₂₅; face: (001)-2×1; cover of the other sites: none; strain: that of growth on Si; at the two atoms of one dimer (bare Si and bare Ge))", "what_changes": "the reaction", "here": "SiH₃CH₃(g) → SiH₂CH₃* + H*"}], "method": {"slab": "The slab has 7 atomic layers, and was built, before its strain, at the weighted mean of the r²SCAN+rVV10 lattice constants of Si and Ge. Its atoms are in one fixed random arrangement, apart from the site's, and other arrangements would give other values. Its lowest two layers are held, as is the underside's ending of H. The top's reconstruction and cover were chosen, and weren't tested against others. For this record DFT relaxed all but the 64 held atoms of the slab's 144 (Ge₂₈Si₈₄H₃₂), in a periodic cell of 15.37 by 15.37 Å at 90° (2.36 nm²) that is 27.5 Å high.", "dft": "Plane-wave PAW DFT in our DFT code, with a cutoff of 510 eV (around which the plane waves fade out), the single k-point (0.25, 0.25), Gaussian smearing of 0.02 eV and a dipole correction. Each gas is one molecule in a box, at the same cutoff. Structures were converged on r²SCAN+rVV10's own forces, to 0.03 eV/Å unless a doubt says otherwise, by our optimiser, in which a learned potential only chooses the next point. Each energy is then a single point with a search for lower electronic states, magnetic ones included. The values in HSE06-D3(BJ), rev-vdW-DF2 and RPBE are such single points on r²SCAN+rVV10's structures, and not those methods' own minima or saddles. RPBE has no dispersion term, so can put a state that dispersion binds, as it does a large adsorbed molecule, far too high.", "search": "Paths were searched with the potential PET-MAD (PET-MAD-S 1.6, learned from r²SCAN without spin), with D3(BJ) added. From 2 choices of reacting atoms it relaxed 211 poses with the bonds half made, tried to climb from 29 of them to saddles, and drove the bonds from 20 other starts, and found 7 paths, repeats included. The choices were of these sorts: SiH₂CH₃ goes to the Si atom and H to the Ge atom; SiH₂CH₃ goes to the Ge atom and H to the Si atom. Some of those tries were on this slab with its other bare atoms of group IV capped by H, since the potential can let them catch the fragments. A saddle from there was only a first guess on the bare slab. One of the lowest paths was then tried in DFT. Each saddle has a negative curvature in DFT, and was followed down on both sides. A lower path, or another reaction altogether, may exist. Any barrier between the gas and the path's start wasn't searched for in DFT.", "zero_point_terms": "They are harmonic, from the vibrations of 14 atoms at and around the reacting bonds, with all the others held. Each is for r²SCAN+rVV10's own states, and needn't suit a method whose value is between others. ", "warnings": "The optimiser's points go through the program's interface for dynamics, which can warn of a trajectory's energy whenever the search jumps to an unrelated structure. A real change of electronic state at a given structure shows against its single point, and is then listed as a doubt."}, "known_errors": ["This sort of step missed our check against measurements. Against 3 measured activation energies of hydrides' and HCl's sticking on Si(001) and Ge(001), with zero-point terms added and the lowest of our mechanisms for each, r²SCAN+rVV10 was off by 0.33 eV on average (98% of their mean size), and too low in each. On the same structures the error was 0.26 eV (77%) in HSE06-D3(BJ), 0.21 eV (62%) in rev-vdW-DF2, 0.19 eV (57%) in RPBE. An apparent activation energy of sticking is only a rough measure of the saddle's energy from the gas.", "In 94 random steps of this kind, a second search with two to four times the tries found a path more than 0.1 eV lower, or one with no barrier, in 6, where barriers averaged 1.0 eV. Six slower ones hadn't ended, and neither search can find a mechanism that wasn't among its routes.", "On our structures, mostly of non-metals, VASP's single points repeated 133 of r²SCAN+rVV10's barriers to 0.008 eV on average (1% of their mean size), and 159 reaction energies to 0.012 eV (1%). A finer k-mesh moved such values by under 0.01 eV on average (under 1%), and by 0.17 eV at most.", "Energies are electronic ones, extrapolated to no smearing, with no zero-point, thermal or entropy terms and no spin–orbit coupling. They hold for this slab and coverage, and the slab's size wasn't varied for this case."], "reacting_bonds": {"site_and_mechanism": "SiH₂CH₃ goes to the Ge atom and H to the Si atom", "bonds_to_form": ["Si145–Ge12", "H150–Si11"], "bonds_to_break": ["Si145–H150"]}, "outcome": "One saddle was found on the path.", "values": [{"quantity": "barrier", "definition": "The energy of the saddle less that of the adsorbed complex. The path itself starts 0.08 eV above the latter, and no barrier between those two was calculated.", "eV": {"r²SCAN+rVV10": 0.47, "HSE06-D3(BJ)": 0.56, "rev-vdW-DF2": 0.56, "RPBE": 0.4}, "agreement": "The slab's 3 methods with dispersion span 0.09 eV, or 19% of r²SCAN+rVV10's value.", "zero_point_term_to_add_eV": {"r²SCAN+rVV10": -0.02}}, {"quantity": "saddle's energy from the gas", "definition": "The energy of the saddle less that of the reactants apart. It's negative where the saddle lies below the gas's level.", "eV": {"r²SCAN+rVV10": -0.18, "HSE06-D3(BJ)": -0.22, "rev-vdW-DF2": -0.01, "RPBE": 0.47}, "agreement": "The slab's 3 methods with dispersion agree on the sign, and span 0.21 eV, or 117% of r²SCAN+rVV10's value. RPBE, without dispersion, has the opposite sign to r²SCAN+rVV10.", "zero_point_term_to_add_eV": {"r²SCAN+rVV10": 0.0}}, {"quantity": "reverse barrier", "definition": "The energy of the saddle less that of the path's end.", "eV": {"r²SCAN+rVV10": 1.81, "HSE06-D3(BJ)": 1.86, "rev-vdW-DF2": 1.69, "RPBE": 1.68}, "agreement": "The slab's 3 methods with dispersion span 0.17 eV, or 9% of r²SCAN+rVV10's value.", "zero_point_term_to_add_eV": {"r²SCAN+rVV10": -0.04}}, {"quantity": "largest rise", "definition": "Each method's own largest rise from one state to a later one, between the reactants and the products, among the states that it calculated. In r²SCAN+rVV10 it's from the adsorbed complex to the saddle.", "eV": {"r²SCAN+rVV10": 0.47, "HSE06-D3(BJ)": 0.56, "rev-vdW-DF2": 0.56, "RPBE": 0.47}, "agreement": "The slab's 3 methods with dispersion span 0.09 eV, or 19% of r²SCAN+rVV10's value.", "zero_point_term_to_add_eV": {"r²SCAN+rVV10": -0.02}}, {"quantity": "adsorption energy", "definition": "The energy of the adsorbed complex less that of the reactants apart. It's negative where the gas binds, before it reacts. Only places near the reacting sites were searched.", "eV": {"r²SCAN+rVV10": -0.66, "HSE06-D3(BJ)": -0.78, "rev-vdW-DF2": -0.57, "RPBE": 0.07}, "agreement": "The slab's 3 methods with dispersion agree on the sign, and span 0.21 eV, or 32% of r²SCAN+rVV10's value. RPBE, without dispersion, has the opposite sign to r²SCAN+rVV10.", "zero_point_term_to_add_eV": {"r²SCAN+rVV10": 0.02}}, {"quantity": "reaction energy", "definition": "The energy of the path's end less that of the reactants apart. It's negative where the step releases energy. The product is the minimum in which this path ends, and may not be the lowest.", "eV": {"r²SCAN+rVV10": -1.99, "HSE06-D3(BJ)": -2.08, "rev-vdW-DF2": -1.7, "RPBE": -1.2}, "agreement": "The slab's 3 methods with dispersion agree on the sign, and span 0.38 eV, or 19% of r²SCAN+rVV10's value. RPBE, without dispersion, has the same sign as r²SCAN+rVV10.", "zero_point_term_to_add_eV": {"r²SCAN+rVV10": 0.04}}], "rate_constants": {"about": "log₁₀ of rates in s⁻¹ over one saddle at one site, by harmonic transition-state theory. Each takes its method's energies, and r²SCAN+rVV10's quantum vibrations of the atoms that the zero-point terms cover, with those under 50 cm⁻¹ raised to that. The spread is that of the methods with dispersion. It isn't the whole error, since tunnelling, other paths, anharmonic motion and the other atoms' entropy are left out. None is given where a barrier is too low for the theory, or from a molecule that the method binds by under 3kT. They haven't been checked against measurements, and aren't rates of growth or etching.", "tables": [{"of": "From the gas over the saddle. It's for a free site and an ideal gas at 1 Torr, and holds while adsorbed molecules mostly desorb again. None is given where they would mostly fill the site.", "rates": [{"celsius": 400, "log10_per_second": {"r²SCAN+rVV10": 3.0, "HSE06-D3(BJ)": 3.2, "rev-vdW-DF2": 1.6, "RPBE": -2.0}, "spread_in_decades": 1.6}, {"celsius": 600, "log10_per_second": {"r²SCAN+rVV10": 2.8, "HSE06-D3(BJ)": 3.0, "rev-vdW-DF2": 1.8, "RPBE": -1.0}, "spread_in_decades": 1.2}, {"celsius": 800, "log10_per_second": {"r²SCAN+rVV10": 2.8, "HSE06-D3(BJ)": 2.9, "rev-vdW-DF2": 1.9, "RPBE": -0.3}, "spread_in_decades": 1.0}, {"celsius": 1000, "log10_per_second": {"r²SCAN+rVV10": 2.8, "HSE06-D3(BJ)": 2.9, "rev-vdW-DF2": 2.1, "RPBE": 0.2}, "spread_in_decades": 0.8}]}, {"of": "From the adsorbed complex over the saddle. The molecule can desorb instead, so this doesn't rank gases by how readily they react. ", "rates": [{"celsius": 400, "log10_per_second": {"r²SCAN+rVV10": 9.1, "HSE06-D3(BJ)": 8.5, "rev-vdW-DF2": 8.5, "RPBE": null}, "spread_in_decades": 0.6}, {"celsius": 600, "log10_per_second": {"r²SCAN+rVV10": 9.9, "HSE06-D3(BJ)": 9.4, "rev-vdW-DF2": 9.4, "RPBE": null}, "spread_in_decades": 0.5}, {"celsius": 800, "log10_per_second": {"r²SCAN+rVV10": 10.4, "HSE06-D3(BJ)": 10.0, "rev-vdW-DF2": 10.0, "RPBE": null}, "spread_in_decades": 0.4}, {"celsius": 1000, "log10_per_second": {"r²SCAN+rVV10": 10.8, "HSE06-D3(BJ)": 10.4, "rev-vdW-DF2": 10.4, "RPBE": null}, "spread_in_decades": 0.4}]}, {"of": "Backwards from the path's end over the saddle.", "rates": [{"celsius": 400, "log10_per_second": {"r²SCAN+rVV10": -0.5, "HSE06-D3(BJ)": -0.8, "rev-vdW-DF2": 0.4, "RPBE": 0.5}, "spread_in_decades": 1.2}, {"celsius": 600, "log10_per_second": {"r²SCAN+rVV10": 2.6, "HSE06-D3(BJ)": 2.3, "rev-vdW-DF2": 3.3, "RPBE": 3.4}, "spread_in_decades": 1.0}, {"celsius": 800, "log10_per_second": {"r²SCAN+rVV10": 4.5, "HSE06-D3(BJ)": 4.3, "rev-vdW-DF2": 5.1, "RPBE": 5.2}, "spread_in_decades": 0.8}, {"celsius": 1000, "log10_per_second": {"r²SCAN+rVV10": 5.9, "HSE06-D3(BJ)": 5.7, "rev-vdW-DF2": 6.3, "RPBE": 6.4}, "spread_in_decades": 0.6}]}]}, "notes": ["HSE06-D3(BJ)'s values are less sure, since the program warned of the surface before the step, the saddle, the path's end and the adsorbed complex (dispersion reference change)."], "states": {"about": "All of these are r²SCAN+rVV10's, unless a key names another method. An atom's number is its place in the cell, and a bonded neighbour is any atom within about 1.3 times the sum of the covalent radii, which at a saddle can be a mere contact. Energies count from the surface before the step, with any arriving gas far away. An imaginary wavenumber is from DFT's curvature along a direction that the optimiser's model gave, so its size is a lower limit. Stiff vibrations are the harmonic ones above 1300 cm⁻¹, of the atoms around the reacting bonds alone. Bader's charges are left out where their basins were doubtful, and on a slab with covalent bonds between like atoms, where their signs can mislead. Löwdin's are on another scale, and are too positive by the electrons that their orbitals miss, as their mean shows. A slab's gap and edges are those of the whole thin slab at its k-points, surface states and underside included, so they aren't the material's own. Those points omit Γ, so they can overstate even the slab's gap, and serve only to compare states. Where a molecule has no bound empty level, its LUMO is a state of its box. The dipole is the whole cell's, and is positive where its positive end is on top.", "in_order": [{"state": "the surface before the step", "is": "a minimum", "bonded_neighbours_Å": {"Si11": "Si27 2.32, Ge23 2.35, Ge12 2.43", "Ge12": "Si11 2.43, Si28 2.46, Si24 2.47"}, "loewdin_charges_e": {"Si11": 0.28, "Ge12": -0.16, "mean of all atoms": 0.04}, "gap_eV": {"r²SCAN+rVV10": 0.7, "HSE06-D3(BJ)": 1.08}, "band_edges_from_the_vacuum_eV": {"r²SCAN+rVV10": {"highest_filled": -5.33, "lowest_empty": -4.63}, "HSE06-D3(BJ)": {"highest_filled": -5.48, "lowest_empty": -4.4}}, "dipole_e_Å": -0.25}, {"state": "the arriving gas", "is": "a molecule of SiCH₆", "lengths_Å": {"Si145–H150": 1.48}, "stiff_vibrations_per_cm": [1457, 1458, 2216, 2217, 2221, 3039, 3117, 3118], "bonded_neighbours_Å": {"Si145": "H152 1.48, H151 1.48, H150 1.48, C146 1.87", "H150": "Si145 1.48"}, "loewdin_charges_e": {"Si145": 0.74, "H150": -0.1, "mean of all atoms": 0.04}, "homo_lumo_gap_eV": {"r²SCAN+rVV10": 8.06, "HSE06-D3(BJ)": 8.33}}, {"state": "the adsorbed complex", "is": "a minimum off the path, the lowest that was found with the gas whole, which may lie at another site", "energy_eV": -0.66, "lengths_Å": {"Si145–H150": 1.48, "H151–Si8": 1.74, "Si145–Si8": 3.09}, "stiff_vibrations_per_cm": [1428, 1433, 1856, 2240, 2266, 3027, 3108, 3120], "bonded_neighbours_Å": {"Si8": "H151 1.74, Si24 2.34, Si20 2.35, Ge7 2.49", "Si145": "H150 1.48, H152 1.48, H151 1.57, C146 1.85", "H150": "Si145 1.48", "H151": "Si145 1.57, Si8 1.74"}, "loewdin_charges_e": {"Si8": 0.24, "Si145": 0.86, "H150": -0.07, "H151": -0.1, "mean of all atoms": 0.04}, "gap_eV": {"r²SCAN+rVV10": 0.72, "HSE06-D3(BJ)": 1.1}, "dipole_e_Å": 0.17, "other_bonds_since_the_reactants": "Si8–H151 formed"}, {"state": "the path's start", "is": "a minimum", "energy_eV": -0.58, "lengths_Å": {"Si145–Ge12": 3.79, "H150–Si11": 1.75, "Si145–H150": 1.56}}, {"state": "the saddle", "is": "a saddle", "energy_eV": -0.18, "lengths_Å": {"Si145–Ge12": 2.74, "H150–Si11": 1.56, "Si145–H150": 1.85}, "angles_deg": {"H150–Si145–Ge12": 83, "Si145–H150–Si11": 112}, "imaginary_wavenumber_per_cm": 203, "stiff_vibrations_per_cm": [1435, 1449, 1853, 2143, 2189, 3019, 3097, 3134], "bonded_neighbours_Å": {"Si11": "H150 1.56, Si27 2.34, Si145 2.84, Ge23 2.38, Ge12 2.48", "Ge12": "Si24 2.42, Si28 2.42, Si11 2.48, Si145 2.74", "Si145": "H151 1.48, H152 1.49, H150 1.85, C146 1.86, Ge12 2.74, Si11 2.84", "H150": "Si11 1.56, Si145 1.85"}, "loewdin_charges_e": {"Si11": 0.21, "Ge12": -0.23, "Si145": 0.81, "H150": -0.05, "mean of all atoms": 0.04}, "gap_eV": {"r²SCAN+rVV10": 0.74, "HSE06-D3(BJ)": 1.12}, "dipole_e_Å": 0.09}, {"state": "the path's end", "is": "a minimum", "energy_eV": -1.99, "lengths_Å": {"Si145–Ge12": 2.38, "H150–Si11": 1.49, "Si145–H150": 4.22}, "stiff_vibrations_per_cm": [1446, 1448, 2158, 2173, 2203, 3019, 3099, 3108], "bonded_neighbours_Å": {"Si11": "H150 1.49, Si27 2.35, Ge23 2.39, Ge12 2.44", "Ge12": "Si145 2.38, Si28 2.40, Si24 2.40, Si11 2.44", "Si145": "H152 1.49, H151 1.49, C146 1.87, Ge12 2.38", "H150": "Si11 1.49"}, "loewdin_charges_e": {"Si11": 0.21, "Ge12": -0.1, "Si145": 0.65, "H150": -0.04, "mean of all atoms": 0.04}, "gap_eV": {"r²SCAN+rVV10": 0.73, "HSE06-D3(BJ)": 1.12}, "dipole_e_Å": -0.06}]}, "structures": {"about": "Positions in Å of the reacting groups and the atoms that hold them, with the vacuum along +z. The slab is periodic in its plane, so two bonded atoms may be printed a cell apart. The minima and saddles are r²SCAN+rVV10's.", "the path's start": "Si11 8.62 7.75 14.89; Ge12 11.00 7.69 15.56; Ge23 7.80 5.69 14.00; Si24 11.43 5.85 13.97; Si27 7.85 9.73 13.93; Si28 11.44 9.50 13.95; Si145 8.00 7.62 17.87; C146 8.89 9.07 18.59; H147 8.99 8.94 19.67; H148 9.89 9.16 18.16; H149 8.34 9.99 18.40; H150 7.70 7.91 16.37; H151 8.73 6.34 17.90; H152 6.61 7.46 18.36", "the saddle": "Si11 8.52 7.73 14.96; Ge12 10.96 7.70 15.39; Ge23 7.81 5.68 13.99; Si24 11.42 5.80 13.95; Si27 7.86 9.74 13.94; Si28 11.43 9.56 13.92; Si145 9.42 7.46 17.64; C146 10.15 9.00 18.40; H147 9.93 9.00 19.47; H148 11.23 9.06 18.24; H149 9.69 9.89 17.97; H150 8.04 7.77 16.44; H151 10.12 6.16 17.73; H152 8.14 7.21 18.37", "the path's end": "Si11 8.37 7.75 15.18; Ge12 10.81 7.69 15.22; Ge23 7.82 5.73 14.02; Si24 11.43 5.77 13.91; Si27 7.86 9.69 13.96; Si28 11.43 9.58 13.87; Si145 12.03 7.86 17.26; C146 12.05 9.63 17.85; H147 12.58 9.72 18.80; H148 12.57 10.27 17.12; H149 11.04 10.02 17.98; H150 7.86 7.77 16.58; H151 13.42 7.39 16.95; H152 11.44 6.95 18.27"}, "run_times": ["relaxations with the learned potential PET-MAD and D3(BJ) (144 atoms): 68 s on 8 vCPUs (Intel Xeon).", "r²SCAN+rVV10 relaxation in our DFT code, with the learned potential PET-MAD choosing the steps, 5 runs (144 to 152 atoms): 83 to 219 s each on 16 vCPUs (AMD EPYC, Intel Xeon).", "r²SCAN+rVV10 single point in our DFT code, with a search for lower electronic states, 8 runs (144 to 152 atoms): 207 to 390 s each on 16 vCPUs (AMD EPYC, Intel Xeon).", "search for the step's paths with the learned potential PET-MAD and D3(BJ), 2 runs (152 to 166 atoms): 2,817 to 4,639 s each on 16 vCPUs (AMD EPYC).", "r²SCAN+rVV10 relaxation of a molecule in our DFT code, with the learned potential PET-MAD choosing the steps (8 atoms): 19 s on 8 vCPUs (AMD EPYC).", "r²SCAN+rVV10 single point of a molecule in our DFT code, with a search for lower electronic states (8 atoms): 18 s on 8 vCPUs (AMD EPYC).", "r²SCAN+rVV10 search for saddles and their ends in our DFT code, with the learned potential PET-MAD choosing the steps (152 atoms): 968 s on 16 vCPUs (AMD EPYC).", "rev-vdW-DF2 single point of a molecule in our DFT code, with a search for lower electronic states (8 atoms): 14 s on 8 vCPUs (AMD EPYC).", "RPBE single point of a molecule in our DFT code, with a search for lower electronic states (8 atoms): 9 s on 8 vCPUs (AMD EPYC).", "HSE06-D3(BJ) single point of a molecule in our DFT code, with a search for lower electronic states (8 atoms): 14 s on 8 vCPUs (AMD EPYC).", "rev-vdW-DF2 single point in our DFT code, with a search for lower electronic states (144 atoms): 125 s on 16 vCPUs (AMD EPYC).", "RPBE single point in our DFT code, with a search for lower electronic states (144 atoms): 105 s on 16 vCPUs (AMD EPYC).", "HSE06-D3(BJ) single point in our DFT code, with a search for lower electronic states (144 atoms): 23 s on one H200.", "rev-vdW-DF2 single points on 3 structures in our DFT code, with a search for lower electronic states (152 atoms): 381 s on 16 vCPUs (AMD EPYC).", "RPBE single points on 3 structures in our DFT code, with a search for lower electronic states (152 atoms): 287 s on 16 vCPUs (AMD EPYC).", "HSE06-D3(BJ) single points on 3 structures in our DFT code, with a search for lower electronic states (152 atoms): 75 s on one H200.", "r²SCAN+rVV10 force constants by finite differences in our DFT code, 4 runs (144 to 152 atoms): 752 to 2,444 s each on 16 vCPUs (AMD EPYC, Intel Xeon).", "r²SCAN+rVV10 force constants by finite differences in our DFT code (8 atoms): 98 s on 8 vCPUs (AMD EPYC)."]}